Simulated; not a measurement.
{"formula": "NaTl3Mo2O8", "space_group": "P-3m1", "property": "Bader charges", "method": {"name": "r²SCAN, with Bader's analysis of the density", "program": "our DFT code", "known_error": "In our tests on over 100 crystals, our DFT code's and VASP's mean charges of an element differed by 0.01 e in the median, and by about 0.3 e at most, in perchlorates, where our DFT code's match a calculation with all the electrons."}, "notes": ["Sites are numbered by element in the order of the structure's list, and are given only where an element's atoms differ by 0.05 e or more.", "A Bader charge is not an oxidation state: in a salt it's usually smaller, and in an alloy it also counts how the atoms share the space.", "Our own script averages the atoms' charges, and gives any maximum of the density on a bond between two like atoms of a non-metal or metalloid to those atoms.", "The values leave out spin–orbit coupling.", "The remaining notes are on the crystal's structure and ground state.", "In a wide-gap oxide of Ti, V, Nb, Ta, Mo or W, the gap in r²SCAN is typically 0 to 15% below the measured edge of absorption, by our tests.", "With spin–orbit coupling a gap in r²SCAN is usually too narrow, so it needn't be nearer the real one than the gap without."], "structure": {"cell": {"a": 6.076, "c": 7.774}, "sites": [["Na", "1a", 0, 0, 0], ["Tl", "1b", 0, 0, 0.5], ["Tl", "2d", "1/3", "2/3", 0.166], ["Mo", "2d", "1/3", "2/3", 0.7136], ["O", "2d", "1/3", "2/3", 0.4865], ["O", "6i", 0.175, 0.825, 0.7918]], "relaxed_in": "r²SCAN", "starting_structure": "a calculated one from the Alexandria database"}, "values": {"mean_charges_e": {"Na": 0.9, "Tl": 0.81, "Mo": 2.66, "O": -1.08}, "charges_of_unlike_sites_e": {"Tl1": 0.85, "Tl2": 0.79}, "mean_basin_volumes_Å3": {"Na": 8.7, "Tl": 27.9, "Mo": 10.8, "O": 16.8}}, "ground_state": {"method": "r²SCAN", "program": "our DFT code", "energy_above_hull_meV_per_atom": 0, "magnetic_order": "none"}, "run_times": {"this_property": ["Our DFT code, r²SCAN single point with Bader charges (14 atoms, 144 k-points): 19 s on 4 vCPUs (Intel Xeon)."]}}